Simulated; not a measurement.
{"formula": "YCo2Ge2", "space_group": "I4/mmm", "property": "surface energy and work function", "of": {"face": "(1 0 3)", "termination": "Co, with Ge at 0.36 Å beneath it as cut"}, "method": {"name": "r²SCAN on a slab", "program": "dft", "known_error": "In our r²SCAN tests on four faces of Fe and Ni, work functions were 0.25 to 1.0 eV too low, and Fe's mean surface energy matched measurement; other magnets' are untested."}, "notes": ["Those differ slightly, which adds to the error of any difference between the runs, and can by itself fail a check.", "The slab was started in the crystal's magnetic order, and no other was tried at the face.", "The surface stress is rough: in our test on one face of a metal, it went from 0.8 to 1.9 N/m with the mesh and the thickness.", "The moments are sizes, for each element's outermost atoms, however deep those lie. Each is within a sphere whose radius is about 0.4 of its atom's shortest bond, so a change in that bond at the face changes the value by that alone.", "The cut breaks 19.3 Y–Co (3.17 Å), 12.9 Y–Ge (3.08 to 3.14 Å), 6.4 Co–Co (2.80 to 2.86 Å), 6.4 Co–Ge (2.32 Å) and 3.2 Ge–Ge (2.57 Å) bonds per nm², for the two new faces together.", "The slab is bare and stoichiometric. A learned potential (PET-OMat) chose its cut and starting positions, from which r²SCAN relaxed it. A reconstruction may have been missed, and no other thickness was tried.", "The remaining notes are on the crystal's structure and ground state.", "r²SCAN can give a metal moments that are too large, or that the real one lacks, and can choose the wrong order."], "caution": "The crystal's structure or ground state is in some doubt; see the notes after the results.", "values": {"surface_energy_J_per_m2": 1.29, "work_function_eV": 4.32, "tensile_surface_stress_averaged_over_directions_N_per_m": 0.4, "outer_atoms_move_out_from_slab_middle_A": {"Co": -0.39}, "moment_within_spheres_of_topmost_atoms_μB": {"Co": 1.73}, "their_moment_within_spheres_in_the_crystal_μB": {"Co": 0.92}}, "structure": {"cell": {"a": 4.003, "c": 9.853}, "sites": [["Y", "2a", 0, 0, 0], ["Co", "4d", 0, 0.5, 0.25], ["Ge", "4e", 0, 0, 0.3694]], "relaxed_in": "r²SCAN", "starting_structure": "a calculated one from the Materials Project", "slab": {"atoms": 50, "thickness_A": 12.7, "surface_cell": {"a": 8.01, "b": 8.05, "gamma": 74.6}}}, "ground_state": {"method": "r²SCAN", "program": "dft", "energy_above_hull_meV_per_atom": 0, "magnetic_order": "antiferromagnetic"}, "notes_on_the_results": {"notes": ["The remaining notes are on the crystal's structure and ground state.", "In its magnetic order, a distortion strains the crystal by up to 1.1%, which is averaged out in the structure that is given."]}, "run_times": {"this_property": ["The learned potential PET-OMat, first guess at the structure, which DFT may not use (10 atoms): 11 s on 4 vCPUs (AMD EPYC).", "The learned potential PET-OMat, screening and relaxations of candidate slabs, 3 runs (at most 96 atoms): from 39 s (1 face) to 2.7 min (12 faces) on 16 vCPUs, summing to 4.2 min.", "r²SCAN relaxation in a fixed cell, 4 runs (spin-polarised, cell with vacuum): from 1.8 min (30 atoms, 49 k-points, 4 steps) to 10 min (30 atoms, 35 k-points, 7 steps) on 16 vCPUs, summing to 23 min.", "r²SCAN single point (30 atoms, 100 k-points, spin-polarised, cell with vacuum): 15 min on 16 vCPUs (AMD EPYC).", "r²SCAN single point (60 atoms, 35 k-points, spin-polarised, cell with vacuum): 15 min on 32 vCPUs (AMD EPYC).", "r²SCAN single point, 2 runs (10 atoms, spin-polarised): 3.5 min (1,400 k-points) and 7.0 min (1,274 k-points) on 4 vCPUs (Intel Xeon).", "r²SCAN single point, 5 runs (spin-polarised): from 74 s (20 atoms, 700 k-points) to 4.3 min (60 atoms, 50 k-points, cell with vacuum) on 16 vCPUs (AMD EPYC), summing to 12 min.", "r²SCAN single point (30 atoms, 70 k-points, spin-polarised, cell with vacuum): 10 s on one H100 GPU.", "r²SCAN relaxation in a fixed cell (60 atoms, 20 k-points, spin-polarised, cell with vacuum, 6 steps): 1.7 h on 16 vCPUs (AMD EPYC).", "Together these used 51 vCPU-hours and 10 s of an H100.", "These runs were for 5 cuts of its faces together."]}}